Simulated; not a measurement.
{"formula": "Fe2IrSi", "space_group": "P4mm", "property": "relaxed structure and formation energy", "method": {"name": "r²SCAN", "program": "dft", "known_error": "On magnetic metals in our tests, it missed measured formation enthalpies by 0.08 eV per atom and volumes by 2% on average. Its competing phases and elements may have used any of our builds. Put on one zero, their energies agreed within 0.13 meV per atom in nine of ten, but about one magnetic run in fifty ended in another state."}, "notes": ["A learned potential took the relaxation's first steps, and DFT finished it. No distortion of lower symmetry was looked for, except any that an order of spins or orbitals brings, so the crystal may be unstable against one.", "The values with spin–orbit coupling rest on a further run, with no atom moved and the spins started along c. All the others leave it out.", "The hull is built from a list of measured and predicted phases of these elements, in the same method. Most of those were relaxed by a learned potential and then loosely by DFT, which in a few left the potential's cell as it was.", "In our tests the cohesive energies of 22 transition metals missed by 0.4 eV per atom on average, and a compound carries its elements' errors in proportion.", "The states at the Fermi level are averaged over about 0.1 eV.", "A label such as Fe1 counts that element's sites, in the structure's order.", "The formation energy is relative to ferromagnetic bcc Fe, fcc Ir and diamond Si.", "r²SCAN puts the magnetic metals Cr, Fe and Co too low in energy beside many of their compounds, so one that has been made can seem unstable, most of all where that element is among its competing phases. In our tests, the formation energies of CoSb, Co₂P, Zr₂Co, HfCo₂, FeGe, FeSi and Cr₃Si lay about 0.1 to 0.2 eV per atom above measured ones, but those of Pt's alloys with Cr or Fe (CrPt₃, FePt, FePt₃ and Fe₃Pt) lay about as far below.", "r²SCAN can give a metal moments that are too large, or that the real one lacks, and can choose the wrong order."], "structure": {"cell": {"a": 2.894, "c": 5.769}, "sites": [["Fe", "1a", 0, 0, 0], ["Fe", "1b", 0.5, 0.5, 0.2266], ["Ir", "1a", 0, 0, 0.5207], ["Si", "1b", 0.5, 0.5, 0.7726]], "relaxed_in": "r²SCAN", "before_relaxation": {"source": "a calculated one from the Alexandria database", "space_group": "P4mm", "cell": {"a": 2.913, "c": 5.777}, "sites": [["Fe", "1a", 0, 0, 0], ["Fe", "1b", 0.5, 0.5, 0.2288], ["Ir", "1a", 0, 0, 0.5233], ["Si", "1b", 0.5, 0.5, 0.7771]]}}, "values": {"formation_energy_eV_per_atom": -0.321, "energy_above_hull_meV_per_atom": 78, "cohesive_energy_eV_per_atom": 5.6, "band_gap_eV": 0.0, "states_at_fermi_level_per_eV_per_atom": 0.3, "unenhanced_sommerfeld_coefficient_mJ_per_K2_per_mol_of_atoms": 0.71, "density_g_per_cm3": 11.41, "volume_Å3_per_atom": 12.08, "magnetic_order": "ferromagnetic", "kind_of_order_is_decided_in_this_method": true, "net_moment_μB_per_formula_unit": 5.03, "formation_energy_with_spin_orbit_eV_per_atom": -0.311, "band_gap_with_spin_orbit_eV": 0.0, "states_at_fermi_level_with_spin_orbit_per_eV_per_atom": 0.32, "dimensions_of_bonding": 3, "is_polar": true, "nearest_neighbours_Å": {"Fe–Fe": 2.43, "Fe–Si": 2.43, "Ir–Si": 2.51}, "neighbours": {"Fe1": "8 Fe (4 at 2.43 and 4 at 2.89 Å), 4 Si at 2.43 Å and 2 Ir at 2.77 and 3.00 Å", "Fe2": "8 Fe (4 at 2.43 and 4 at 2.89 Å), 1 Si at 2.62 Å and 4 Ir at 2.66 Å", "Ir": "4 Si at 2.51 Å, 6 Fe (4 at 2.66, 1 at 2.77 and 1 at 3.00 Å) and 4 Ir at 2.89 Å", "Si": "5 Fe (4 at 2.43 and 1 at 2.62 Å), 4 Ir at 2.51 Å and 4 Si at 2.89 Å"}, "lowest_mixture_of_other_formulas": [{"formula": "IrSi", "space_group": "Pnma", "share_of_atoms": 0.419, "formation_energy_eV_per_atom": -0.731, "structure_is_from": "the Materials Project"}, {"formula": "Fe8Si", "space_group": "C2/m", "share_of_atoms": 0.365, "formation_energy_eV_per_atom": -0.115, "structure_is_from": "our own calculations"}, {"formula": "Fe13Ir3", "space_group": "P4/mmm", "share_of_atoms": 0.216, "formation_energy_eV_per_atom": -0.133, "structure_is_by_analogy": true}], "energy_above_that_mixture_meV_per_atom": 56}, "notes_on_the_results": {"notes": ["The crystal lies 78 meV per atom above another structure of this formula, one from our own calculations in space group P4/nmm. That structure has a formation energy of −0.399 eV per atom and 12.1 Å³ per atom, and is listed with 8 atoms in its primitive cell. On its own mesh of k-points, that structure's gap is zero in r²SCAN."]}, "run_times": {"relaxation_and_ground_state": ["The learned potential PET-OMat, first guess at the structure, which DFT may not use (4 atoms): 10 s on 4 vCPUs (AMD EPYC).", "r²SCAN single point, 19 runs: from 5 s (4 atoms, 192 k-points, spin-polarised) to 61 s (16 atoms, 256 k-points, spin-polarised, light settings) on 4 vCPUs (Intel Xeon), summing to 6.7 min.", "r²SCAN single point, 4 runs (spin-polarised): from 7 s (8 atoms, 500 k-points, light settings) to 20 s (8 atoms, 2,048 k-points) on 16 vCPUs, summing to 52 s.", "r²SCAN relaxation (4 atoms, 810 k-points, spin-polarised, 6 steps): 29 s on 4 vCPUs (Intel Xeon).", "r²SCAN relaxation, 3 runs (spin-polarised): from 14 s (8 atoms, 392 k-points, 6 steps) to 65 s (8 atoms, 400 k-points, 13 steps) on 16 vCPUs (Intel Xeon), summing to 1.8 min.", "r²SCAN single point (4 atoms, 968 k-points, spin-polarised, light settings): 2.1 min on 4 vCPUs (Intel Xeon).", "r²SCAN single point with band energies (4 atoms, 4,096 k-points, bands at 369 k-points, spin-polarised): 9 s on 16 vCPUs (AMD EPYC).", "r²SCAN single point with density of states (4 atoms, 2,744 k-points, spin-polarised): 57 s on 4 vCPUs (Intel Xeon).", "r²SCAN+SOC single point with density of states (4 atoms, 2,744 k-points): 21 s on 16 vCPUs (Intel Xeon).", "Together these used 93 vCPU-minutes."]}}